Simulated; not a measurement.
{"formula": "CaCuMg6O8", "space_group": "P4/mmm", "property": "altermagnetism and spin splitting", "method": {"name": "r²SCAN+U (U = 3 eV on Cu)", "program": "dft", "known_error": "Its classing of a given order agreed with a second analysis for all 137 antiferromagnets in our tests, so it is as sure as the calculated order and structure."}, "notes": ["In the calculated order, spins are opposed in all of the Cu–Cu pairs at 4.36 Å and in none at 6.16 Å. The real crystal's pattern can be another.", "The remaining notes are on the crystal's structure and ground state.", "In our tests on ten oxides and oxychlorides of divalent Cu, the gap in r²SCAN with a U missed measured ones by 0.4 eV on average, and was from 1.0 too narrow to 0.4 too wide.", "r²SCAN+U can choose the wrong magnetic order, or give one to a crystal that really has none."], "values": {"is_altermagnet": false, "largest_spin_moment_within_a_sphere_μB": 0.68}, "structure": {"cell": {"a": 4.359, "c": 8.415}, "sites": [["Ca", "1a", 0, 0, 0], ["Cu", "1b", 0, 0, 0.5], ["Mg", "1c", 0.5, 0.5, 0], ["Mg", "1d", 0.5, 0.5, 0.5], ["Mg", "4i", 0, 0.5, 0.2592], ["O", "2e", 0, 0.5, 0.5], ["O", "2f", 0, 0.5, 0], ["O", "2g", 0, 0, 0.2679], ["O", "2h", 0.5, 0.5, 0.2503]], "relaxed_in": "r²SCAN+U (U = 3 eV on Cu)", "starting_structure": "a calculated one from the Alexandria database"}, "ground_state": {"method": "r²SCAN+U", "program": "dft", "energy_above_hull_meV_per_atom": 92, "magnetic_order": "antiferromagnetic"}, "notes_on_the_results": {"notes": ["It isn't an altermagnet, since a translation takes one spin's atoms to the other's, which makes the two spins' bands the same at every k-point. None of the orders that were searched is one."]}}